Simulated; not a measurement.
{"film": "amorphous Ga₂O₃", "defect": "one added H", "method": "Plane-wave PAW DFT in VASP 6.6.1, with the potentials In_d, Ga_d_GW, Zn, O and H, at 450 eV, in a periodic amorphous cell of about 72 metal atoms, made self-consistent at the one k-point (¼, ¼, ¼). Each run begins with a rough one in PBEsol, which in a charged cell gives a BRMIX warning, as it starts from neutral atoms. Every run is a single point at a structure that r²SCAN relaxed in our DFT code, in a cell that a learned potential had quenched. A defect's structure is a minimum from a search about one site. It needn't be the lowest there, nor its charge the stable one. The cell has one defect for about 100 O, and a uniform background cancels any charge. Its O are matched to the perfect film's by the least movement, which also names any vacant site, and a distance from the defect is from the nearest of that site and its H. r²SCAN and LAK are meta-GGAs, and HSE06 is a screened hybrid. A quadrupole coupling, as NMR sees it, is C_Q = eQV_zz/h, where V_zz is the largest principal value in size of the electric field gradient at the nucleus, with the atoms at rest and no spin. η is that tensor's asymmetry, from 0 to 1, and near 1 the sign of C_Q means little. Q is 2.85783 for ²H, −25.58 for ¹⁷O, 772 for ¹¹⁵In, 107 for ⁷¹Ga and 122 for ⁶⁷Zn, in mb (Pyykkö, Mol. Phys. 116, 1328, 2018), the last good to 8%. The cores are frozen, so their polarisation is left out. The atoms described are any H, any hydroxyl's O, the nearest metal to any H on metal and, where electrons are trapped, the nearby metal or pair of metals whose spheres gain most s electrons in r²SCAN. Beside an H, those must also match the metals that hold the electrons in our DFT code. If that leaves no O or no metal, the most changed one is added, which is that within 4 Å whose 1s level the defect moves most, up or down. In, Ga and Zn count as bonded to O within 2.65, 2.35 and 2.5 Å, and to H within 2.45, 2.2 and 2.25, and H to O within 1.3.", "film's_making": "The film is modelled by 8 cubic, periodic and stoichiometric cells of 180 atoms, with no surface and no hydrogen of their own. A learned potential cooled each from a melt, at 10 K/ps from 1,900 to 700 K, at no pressure. r²SCAN relaxed the cells to zero pressure, though a cube keeps a shear stress of about 1 GPa, and aged them: it put a vacancy (neutral, and +2) or a proton at each O, or a hydride beside each metal atom, relaxed, undid that and relaxed again, and kept any form that was over 0.04 eV lower with no O–O or metal–metal bond. A wider search can still find lower ones. A sputtered or ALD film isn't made so, and its structure may differ.", "known_errors": "Against PySCF's r²SCAN with all electrons in 11 small molecules, the gradients at In, Ga and Zn were on average 10 to 12% too small with the usual potentials, and 2 to 4% with semicore ones, which free the next s and p shells. With either they were about 4% too small at O, and 3% too large at H. In four cells of amorphous InGaZnO₄, semicore potentials raised In's by 10%, Ga's by 9% and Zn's by 4%. No value here is corrected for that. In five defects' cells with the usual potentials, a cutoff of 600 eV or four k-points moved an element's in r²SCAN by under 1% on average. No larger cell was tried, and no second code has repeated a film.", "lab_check": "Against seven measured couplings of Zn, Ga and O in crystalline oxides and hydroxides, r²SCAN's median miss was 20%, which misses our bar of 15%, LAK's 20% and HSE06's 18%. r²SCAN's were 20 to 26% too small at three Ga, 43% at the one Zn, and up to 17% too large at three O. With semicore potentials, which we tried afterwards, its median miss was 18%. We found none at In or H, or in a film.", "series": "Quadrupole couplings: added H atoms in amorphous Ga₂O₃", "cell": {"name": "cell 3, site 165", "atoms_with_no_defect": "Ga72 O108", "side_Å": 12.74, "film's_density_g/cm³": 5.26}, "charge": "+1", "hydrogen_is": "a hydroxyl", "atoms_within_4_Å_of_the_defect_or_described_below,_by_their_numbers_in_this_cell,_xyz_in_Å": "H 180: 0.00 0.00 0.00; O 147: -0.05 0.88 -0.45; O 179: -0.06 -1.62 0.50; Ga 48: 1.34 1.17 -1.65; Ga 26: -1.65 -1.73 -0.71; Ga 50: -0.50 2.50 0.57; Ga 37: 0.50 -1.36 2.29; O 78: -2.96 -0.82 0.26; O 165: -2.24 1.87 1.04; O 170: 1.18 -0.27 -2.89; O 93: -0.07 0.14 3.18; Ga 6: 0.98 -3.01 -0.51; O 80: 2.52 -1.85 -0.94; O 86: -2.04 -0.94 -2.38; O 119: -0.30 -2.67 -1.87; O 79: 1.31 3.04 0.11; O 155: 3.07 0.81 -1.14; O 146: 2.38 -1.29 2.04; Ga 0: -0.55 -0.66 -3.48; Ga 2: 0.75 1.86 3.14; O 168: -0.39 3.06 2.32; O 132: 1.07 2.84 -2.40; O 75: -3.08 1.78 -1.55; Ga 54: -3.70 1.18 0.20; Ga 36: 3.85 -0.65 -0.23; O 138: 2.45 1.65 2.56", "nuclei": [{"nucleus": "²H of atom 180", "is": "a hydroxyl's H", "neighbours_(and_how_many_O_each_metal_has)": "nearest O at 0.994 and 1.69 Å; its O has Ga at 1.86 Å (4 O), Ga at 1.96 Å (5 O)", "C_Q_MHz": {"r²SCAN": 0.204, "LAK": 0.203, "HSE06": 0.205}, "η": {"r²SCAN": 0.05, "LAK": 0.05, "HSE06": 0.05}}, {"nucleus": "¹⁷O of atom 147", "is": "a hydroxyl's O", "neighbours_(and_how_many_O_each_metal_has)": "Ga at 1.86 Å (4 O), Ga at 1.96 Å (5 O); H at 0.994 Å", "from_the_defect_Å": 0.99, "in_the_perfect_film": "Ga at 1.85 Å (5 O), Ga at 1.94 Å (5 O), Ga at 2.00 Å (5 O)", "moved_from_there_Å": 0.32, "in_the_perfect_film_in_r²SCAN": {"C_Q_MHz": 5.63, "η": 0.17}, "C_Q_MHz": {"r²SCAN": 6.27, "LAK": 6.08, "HSE06": 6.43}, "η": {"r²SCAN": 0.64, "LAK": 0.73, "HSE06": 0.62}}, {"nucleus": "⁷¹Ga of atom 6", "is": "the most changed metal within 4 Å", "neighbours": "O at 1.89, 1.92, 1.98, 2.00 and 2.01 Å; nearest metal Ga at 2.93 Å", "from_the_defect_Å": 3.21, "in_the_perfect_film": "O at 1.88, 1.92, 1.94, 2.01 and 2.01 Å; nearest metal Ga at 2.96 Å", "moved_from_there_Å": 0.07, "in_the_perfect_film_in_r²SCAN": {"C_Q_MHz": -12.5, "η": 0.19}, "C_Q_MHz": {"r²SCAN": 9.8, "LAK": 10.0, "HSE06": 10.1}, "η": {"r²SCAN": 0.91, "LAK": 0.89, "HSE06": 0.92}}], "other_atoms_within_4_Å": {"columns": "the atom (and its neighbours), its distance from the defect in Å, C_Q in MHz in the perfect film in r²SCAN, the same here in r²SCAN, LAK and HSE06, and η here in r²SCAN", "rows": ["O 179 (Ga3) 1.69 6.33 4.73 4.50 4.88 0.61", "Ga 48 (4 O, was 5 O) 2.43 -15.9 12.4 12.5 12.9 0.45", "Ga 26 (5 O) 2.49 18.1 -16.2 -16.3 -16.8 0.99", "Ga 50 (5 O) 2.61 14.9 14.6 14.7 15.1 0.41", "Ga 37 (4 O) 2.71 -11.8 -10.8 -10.8 -11.4 0.94", "O 78 (Ga3) 3.08 6.32 5.90 5.59 6.07 0.12", "O 165 (Ga3) 3.10 5.26 5.33 4.96 5.54 0.35", "O 170 (Ga3) 3.14 5.93 6.15 5.79 6.35 0.30", "O 93 (Ga3) 3.19 5.80 5.89 5.50 6.10 0.58", "O 80 (Ga3) 3.26 7.04 7.19 6.85 7.36 0.27", "O 86 (Ga3) 3.27 4.54 4.85 4.52 5.06 0.08", "O 119 (Ga3) 3.27 3.07 -2.66 -2.58 -2.74 0.48", "O 79 (Ga3, was Ga4) 3.31 -4.20 3.86 3.71 3.95 0.83", "O 155 (Ga3) 3.37 5.82 5.72 5.34 5.95 0.46", "O 146 (Ga3) 3.39 4.59 4.51 4.23 4.69 0.22", "Ga 0 (4 O) 3.58 -17.0 -16.9 -16.9 -17.4 0.98", "Ga 2 (4 O) 3.73 -16.3 -15.7 -15.6 -16.4 0.48", "O 168 (Ga3) 3.86 4.36 4.49 4.24 4.63 0.53", "O 132 (Ga3) 3.87 5.12 5.15 4.87 5.32 0.77", "O 75 (Ga3) 3.88 5.70 5.75 5.41 5.93 0.47", "Ga 54 (5 O) 3.88 -23.6 -24.0 -24.1 -24.7 0.38", "Ga 36 (4 O) 3.91 32.7 32.5 32.6 33.2 0.17", "O 138 (Ga3) 3.91 4.92 4.94 4.61 5.13 0.61"]}, "run_times": ["r²SCAN ground state, with core levels and field gradients, in VASP, 2 runs (180 to 181 atoms): 475 to 748 s each on 16 vCPUs (Intel Xeon).", "LAK ground state, with core levels and field gradients, in VASP (181 atoms): 732 s on 16 vCPUs (AMD EPYC).", "HSE06 ground state, with core levels and field gradients, in VASP (181 atoms): 3,501 s on 16 vCPUs (AMD EPYC)."]}